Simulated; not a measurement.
{"formula": "C18H13BrSe", "space_group": "P-1", "property": "refractive index and optical absorption", "method": {"name": "r²SCAN+rVV10 by independent particles, moved to HSE06's gap, without excitons, local fields, phonons or spin–orbit coupling", "program": "dft", "known_error": "In our tests on three crystals of molecules or rare-gas atoms the refractive index was 6 to 9% too high, partly because their relaxed cells are denser than the measured ones."}, "notes": ["Local fields, which are strong in a molecule or a molecular ion, would lower the index most along its bonds, and can halve the birefringence.", "The onsets rest on HSE06's gap, which is too narrow in such crystals, and leave out excitons, which lower a real edge and so take back much of that error, or reverse it. In our two tests, that gap lay 0.3 and 0.4 eV above the measured edge of absorption.", "Coordinates of k are in the reciprocal axes of the conventional cell.", "The remaining notes are on the crystal's structure and ground state.", "In a crystal of molecules, the gap in r²SCAN+rVV10 was typically 35 to 45% narrower than by G₀W₀ in our tests."], "values": {"refractive_index_at_long_wavelengths": 1.95, "electronic_permittivity": 3.79, "refractive_index_at_589_nm": 2.04, "refractive_index_at_589_nm_by_polarisation": {"at 51° from a": 1.75, "at 24° from c": 2.14, "at 35° from b": 2.22}, "birefringence_at_long_wavelengths": 0.382, "birefringence_at_589_nm": 0.465, "abbe_number": 11, "onset_of_direct_absorption_at_1_per_μm_eV": 3.29, "onset_above_band_gap_eV": 0.01, "onset_of_direct_absorption_at_10_per_μm_eV": 3.29, "direct_absorption_at_589_nm_per_μm": 0, "efficiency_of_an_ideal_solar_cell_0.5_μm_thick_by_direct_absorption_percent": 2.3}, "structure": {"cell": {"a": 5.562, "b": 10.995, "c": 11.411, "alpha": 98.05, "beta": 95.16, "gamma": 98.34}, "sites": [["C", "2i", 0.0242, 0.2713, 0.0318], ["C", "2i", 0.0355, 0.1963, 0.122], ["C", "2i", 0.0698, 0.8863, 0.7045], ["C", "2i", 0.0917, 0.0311, 0.2759], ["C", "2i", 0.1023, 0.7948, 0.7786], ["C", "2i", 0.1304, 0.642, 0.961], ["C", "2i", 0.1961, 0.2371, 0.9422], ["C", "2i", 0.1995, 0.1115, 0.1007], ["C", "2i", 0.2313, 0.0298, 0.1789], ["C", "2i", 0.2456, 0.6965, 0.7692], ["C", "2i", 0.2599, 0.6262, 0.8608], ["C", "2i", 0.2699, 0.3867, 0.6104], ["C", "2i", 0.2853, 0.6491, 0.277], ["C", "2i", 0.3105, 0.2676, 0.6253], ["C", "2i", 0.3119, 0.1298, 0.988], ["C", "2i", 0.3241, 0.5297, 0.2916], ["C", "2i", 0.4526, 0.488, 0.6532], ["C", "2i", 0.4684, 0.7502, 0.3179], ["H", "2i", 0.1, 0.2071, 0.8527], ["H", "2i", 0.1091, 0.9648, 0.3368], ["H", "2i", 0.0983, 0.4003, 0.5648], ["H", "2i", 0.1536, 0.584, 0.0293], ["H", "2i", 0.1103, 0.6626, 0.2352], ["H", "2i", 0.1703, 0.1884, 0.5904], ["H", "2i", 0.1815, 0.4506, 0.2607], ["H", "2i", 0.2713, 0.0445, 0.9228], ["H", "2i", 0.3355, 0.3164, 0.936], ["H", "2i", 0.3568, 0.9635, 0.1668], ["H", "2i", 0.3734, 0.5539, 0.8545], ["H", "2i", 0.4394, 0.8437, 0.3072], ["H", "2i", 0.5109, 0.1536, 0.0056], ["Se", "2i", 0.4035, 0.6529, 0.6287], ["Br", "2i", 0.2611, 0.908, 0.5758]], "relaxed_in": "r²SCAN+rVV10", "starting_structure": "a measured one from the Crystallography Open Database"}, "ground_state": {"method": "r²SCAN+rVV10", "program": "dft", "energy_above_hull_meV_per_atom": 177, "magnetic_order": "none"}, "notes_on_the_results": {"notes": ["Every transition is moved up by 0.66 eV, which makes the least direct gap 3.29 eV, as in HSE06. That is also its band gap, to within 0.02 eV.", "The transition across r²SCAN+rVV10's least direct gap, at a point near k = (0.21, −0.5, 0.06), is weak: its Kane energy 2|p|²/m is 0.66 eV, as a mean over polarisations. The first transition at that point whose mean Kane energy is 1 eV or more lies 1.76 eV higher. But absorption is strong just above that gap, so the transition across the least direct gap doesn't describe the edge.", "Some polarisation reaches 1 per μm at 3.29 eV, and at 3.93 eV all of them do, a spread of 0.64 eV. The first polarisation lies at 39° from c and the last at 58° from a, 79° apart.", "Up to 10 eV, the mean ε₂, smoothed by 0.1 eV, has peaks of 3.7 at 3.4 eV, 0.69 at 4.5 eV, 4.9 at 5.2 eV and 2.2 at 8.0 eV."]}, "run_times": {"this_property": ["HSE06 single point with band energies (66 atoms, 16 k-points, bands at 6 k-points): 67 s on 32 vCPUs (Intel Xeon).", "r²SCAN+rVV10 single point with independent-particle optics (66 atoms, 36 k-points, 18-point k-mesh for the optics, 270 bands, k·p interpolation between the k-points): 64 s on 16 vCPUs (Intel Xeon).", "r²SCAN+rVV10 single point with independent-particle optics (66 atoms, 36 k-points, 1 k-point for the optics, 93 empty bands): 62 s on 16 vCPUs (Intel Xeon).", "Together these used 69 vCPU-minutes."]}}